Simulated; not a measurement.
{"material": "Ni₃In₇ with Bi on 1 of 14 In sites", "family": "alloyed compounds of solder joints and wire bonds", "design": {"compound": "Ni3In7", "pad_additive": "none", "pad_percent": 30, "solder_additive": "Bi", "solder_percent": 10}, "formula": "Ni6In13Bi", "started_from": "a structure of the plain compound from a list of calculated crystals, copied from a like compound's, which a learned potential may have relaxed", "space_group_of_that_start": "Im-3m", "method": "r²SCAN, at 0 K, with the cell and atoms relaxed and without spin–orbit coupling", "check_against_measurements": {"summary": "For plain compounds the change of volume passed its check against diffraction, where differences between two missed by 1.6 percentage points (root mean square, 106 crystals), or 2.1 for those of Fe and Co (19). So did an additive's effect on it in alloys without Fe or Co, missing by 0.8 in 10 series. The heat was compared with calorimetry on 52 crystals, and on 11 additions, whose effects it missed by 3.7 kJ for each mole of atoms, against a bar of 2.5, and the energy above rivals is unchecked.", "properties": {"change of volume": {"bar": "missed, with an error in an additive's effect of 1.01 percentage points in alloys with Fe or Co, the only ones that missed, against a bar of 1 and 1.7 for predicting no change", "least_change_taken_as_resolved": "2.2 percentage points"}, "heat of reaction": {"bar": "missed, with an error in a change of 11 kJ for each mole of atoms, against a bar of 8 and 27 for predicting no change", "least_change_taken_as_resolved": "11.1 kJ/mol of atoms"}}}, "warnings": "The compound is in the lowest of the ordered structures that were tried, which isn't always the one that is known, and it may form only when hot or under pressure. Most measured compounds of Cu, Ni, Fe and Co give out more heat than is calculated, so a positive heat needn't mean that one doesn't form. The rivals are the elements and a list of binary compounds, calculated in the same way, with no solid solutions or ternary compounds. Phonons aren't tested.", "volume_change_on_forming_from_the_solid_elements_percent": -10.82, "heat_of_formation_kJ_per_mole_of_atoms": -14.86, "energy_above_its_rivals_kJ_per_mole_of_atoms": 2.46, "rivals_lowest_mixture_by_shares_of_the_atoms": {"Bi": 0.05, "Ni2In3": 0.15, "Ni3In7": 0.8}, "largest_move_of_an_atom_on_relaxing_angstrom": 0.15, "largest_strain_of_the_cells_shape_percent": 0.4, "passes_the_test_of_stability": true, "test_of_stability": "On relaxing, no atom moves by over 0.6 Å and the cell's shape strains by at most 12%. The crystal also lies at most 5 kJ for each mole of atoms above its rivals, or, if the compound without additives already lies above its own rivals, at most 5 kJ more than that.", "volume_cubic_angstrom_per_atom": 19.686, "density_g_per_cm3": 8.662, "structure_before_relaxing": {"cell_angstrom": [[6.5204, 3.7646, 2.662], [-6.5204, 3.7646, 2.662], [0.0, -7.5292, 2.662]], "symbols": ["In", "Bi", "In", "In", "In", "In", "In", "In", "In", "In", "In", "In", "In", "In", "Ni", "Ni", "Ni", "Ni", "Ni", "Ni"], "fractional_positions": [[0.5, 0.25, 0.75], [0.32338, 0.32338, 0.32338], [0.67662, 0.67662, 0.67662], [0.25, 0.75, 0.5], [0.75, 0.5, 0.25], [-0.0, 0.32338, -0.0], [-0.0, 0.0, 0.67662], [0.32338, -0.0, 0.0], [0.25, 0.5, 0.75], [-0.0, 0.67662, 0.0], [-0.0, -0.0, 0.32338], [0.75, 0.25, 0.5], [0.67662, -0.0, 0.0], [0.5, 0.75, 0.25], [0.0, 0.34711, 0.34711], [0.65289, 0.0, 0.65289], [-0.0, 0.65289, 0.65289], [0.65289, 0.65289, -0.0], [0.34711, 0.34711, -0.0], [0.34711, -0.0, 0.34711]]}, "structure_after_relaxing": {"cell_angstrom": [[6.5164, 3.7623, 2.6766], [-6.5164, 3.7623, 2.6766], [-0.0, -7.5245, 2.6766]], "symbols": ["In", "Bi", "In", "In", "In", "In", "In", "In", "In", "In", "In", "In", "In", "In", "Ni", "Ni", "Ni", "Ni", "Ni", "Ni"], "fractional_positions": [[0.50093, 0.24744, 0.75388], [0.33001, 0.33001, 0.33001], [0.69543, 0.69543, 0.69543], [0.24744, 0.75388, 0.50093], [0.75388, 0.50093, 0.24744], [-0.01011, 0.31669, -0.01011], [0.00359, 0.00359, 0.6777], [0.31669, -0.01011, -0.01011], [0.24744, 0.50093, 0.75388], [0.00359, 0.6777, 0.00359], [-0.01011, -0.01011, 0.31669], [0.75388, 0.24744, 0.50093], [0.6777, 0.00359, 0.00359], [0.50093, 0.75388, 0.24744], [0.00269, 0.35515, 0.35515], [0.64055, -0.00539, 0.64055], [-0.00539, 0.64055, 0.64055], [0.64055, 0.64055, -0.00539], [0.35515, 0.35515, 0.00269], [0.35515, 0.00269, 0.35515]]}, "additives_sites": "One ordered arrangement, the lowest that the learned potential PET-MAD found on relaxing candidates. It also gave the starting volume.", "unused_percentage": "Where the design's additive is \"none\", nothing is added, and the percentage beside it has no effect.", "run_times": ["search of arrangements with the learned potential PET-MAD (20 atoms): 16 s on 16 vCPUs (AMD EPYC).", "r²SCAN relaxation of the cell, 2 runs (20 atoms): 248 to 249 s each on 16 vCPUs (AMD EPYC, Intel Xeon).", "r²SCAN bands in the DFT code (20 atoms): 50 s on 16 vCPUs (AMD EPYC)."]}